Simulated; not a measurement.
{"property": "formation energy and charge levels of a defect in a 2D semiconductor or insulator", "host": "monolayer PdSe₂ (pentagonal)", "formula": "PdSe2", "defect": "Y on a site of Pd", "symbol": "Y_Pd", "series": ["Atoms on a site of Pd, in monolayer PdSe₂, with what is put in changing", "Monolayers with Y on the site of a cation, with the host changing"], "method": "Plane-wave PAW DFT in our DFT code, on a free-standing monolayer that repeats only in its plane, with no symmetry and no vibrations. r²SCAN+rVV10 made 88 rough relaxations in a cell of 48 sites at one k-point, from different sites, remade bonds, random moves and net spins, and from the lowest neutral shapes among 120 relaxations in the learned potential PET-MAD and in another. r²SCAN+rVV10 relaxed the lowest few at each charge in the main cell of 72 sites at Γ, and HSE06, which has no dispersion here, relaxed the lowest few of those, and each charge's shape at the next. r²SCAN+rVV10 also tried HSE06's lowest. rev-vdW-DF2 relaxed only r²SCAN+rVV10's lowest, or failing that HSE06's. Each of these three functionals has its own lattice, which is held. Forces were brought under 0.025 eV/Å. The charges from −2 to +2 were tried. The screened hybrid is a single point on HSE06's structure. It is r²SCAN with a share of exact exchange that follows the sheet's calculated screening, from 7% at short range to 100% at long range. Spin–orbit coupling is only in the values that name it, which are single points with any moment along the normal. Each listed charge's lowest state in the main cell was tested by our DFT code's search for lower electronic states. A charged cell is corrected to a lone defect by our own form of the dielectric-slab correction (after Komsa and others, Phys. Rev. X 4, 031044), with r²SCAN+rVV10's static polarisabilities and the far atoms' potentials.", "lab_check_and_known_error": "This kind missed its lab check for levels, sites and ionisation energies, and passed it for the type of doping. The levels were measured by tunnelling in Mo and W dichalcogenides on substrates, while these sheets are free, and are themselves uncertain by 0.1 to 0.35 eV. With spin–orbit shifts added, HSE06's one-electron levels missed 21 measured depths by 0.30 eV on average (14% of the gap, against a mark of 10%), mostly by being shallower, and ordered 87% of clearly different pairs rightly. Its charge transition levels missed 12 by 0.29 eV (15%), the screened hybrid's by 0.27 (14%), and both ordered only 55% rightly. HSE06 had the measured type of doping in 24 of 26 cases, and the site, shape or spin in 10 of 14, some of them measured on thicker crystals, and two hosts' ionisation energies missed by 3% on average. Before doubtful measurements were set aside those were 25 of 29, 10 of 15 and, for three hosts, 6%. No formation energy was checked against a measurement. In r²SCAN+rVV10, and mostly in Mo and W dichalcogenides, a cell about twice as large moved formation energies and levels by 0.02 eV on average (under 1% of the mean energy or gap), though a shallow carrier's can move by 0.2. In that functional VASP repeated 49 formation energies to 0.02 eV on average (0.7% of their mean size), and 99 levels to under 0.01 eV (0.3% of the gap). In 59 cases from across this kind, a search with three times the starts found an HSE06 state that was over 0.1 eV lower (4% of a typical gap) at 10 of 195 charges, by up to 0.85 eV, though at none in a Mo or W dichalcogenide.", "definitions": "A defect counts as named while its guests stay near their sites and no other atom leaves its own by most of a bond. Other defects of the same atoms, such as swaps, weren't searched in full. Charge transition levels are thermodynamic, between the lowest shapes and spins found at each charge, and include the weakly screened energy of charging a sheet in vacuum. Of the band gaps, only the screened hybrid's and G₀W₀'s have that energy too, so a level just beyond another method's edge (a negative depth) can be inside a free sheet's gap. The screened hybrid's depths can be a few tenths of an eV too large, as its gap is mostly wider than G₀W₀'s and lacks spin–orbit coupling. A substrate or a dielectric would narrow the gap, and make donors and acceptors shallower. A carrier spreads over the cell if its mean weight on the outer half of the atoms is over 60% of that on all. A charge that is only such a carrier isn't counted, and a method that doesn't hold a charge has no value for its levels. A defect that is positive at mid-gap acts as a donor, and one that is negative as an acceptor, while a neutral one may still be a deep trap. There two charges are given where a level lies within 0.1 eV, and a neutral defect's spread carrier counts as given up. The screening length is 2π times the in-plane polarisability. One-electron levels are Kohn–Sham eigenvalues above that method's valence band, aligned by the far atoms with no charge correction. They're among the ten bands on either side of the last filled one, less those that spread over the cell. Without spin or spin–orbit coupling each holds two electrons. HSE06's solid reservoirs have r²SCAN+rVV10's cells, which are scaled to its own minimum unless they hold layers, chains or molecules. In a limit that is rich in one of the host's elements, the monolayer sets the other's, and no further compound is considered. A method in which the monolayer is unstable against its elements has no such limits. Heights count from the bent sheet, and nearest atoms are in Å from the defect's middle, with z along the normal. Moments are Hirshfeld's. A small v is a vacancy.", "notes": ["HSE06 suits metals poorly, so its formation energies that rest on metallic Pd are less sure, though the levels don't rest on that. In HSE06, r²SCAN+rVV10 and rev-vdW-DF2 that metal has a cohesion of about 3.0, 4.4 and 4.0 eV an atom.", "At the charge +2, r²SCAN+rVV10 didn't hold a further hole at the defect.", "In r²SCAN+rVV10 the level to the charge -2 lies well inside the conduction band, and isn't listed."], "host_values": {"lattice_constants_Å": {"HSE06": [5.681, 5.846], "r²SCAN+rVV10": [5.642, 5.846], "rev-vdW-DF2": [5.678, 5.882]}, "bonds_in_HSE06_Å": {"Se–Se": [2.37], "Pd–Se": [2.43, 2.44]}, "band_gap_eV": {"HSE06": 2.21, "screened hybrid": 2.8, "r²SCAN+rVV10": 1.61, "rev-vdW-DF2": 1.39, "r²SCAN+rVV10 with spin–orbit coupling": 1.6, "G₀W₀ from r²SCAN, on HSE06's structure": 2.54}, "valence_band_from_the_vacuum_eV": {"HSE06": -5.97, "screened hybrid": -6.3, "r²SCAN+rVV10": -5.61, "rev-vdW-DF2": -5.6, "r²SCAN+rVV10 with spin–orbit coupling": -5.61}, "static_screening_length_in_r²SCAN+rVV10_Å": 28.5, "formation_energy_eV_per_formula_unit": {"HSE06": -1.3, "r²SCAN+rVV10": -0.51, "rev-vdW-DF2": -0.38}}, "formation_energy_when_neutral_eV": {"from hcp Y and fcc Pd": {"HSE06": -1.57, "r²SCAN+rVV10": -2.17, "rev-vdW-DF2": -1.81}, "on the two limits": "They are lower bounds, since a guest's own compounds with the host's elements may form first, which can raise them by several eV.", "Se-rich, with Y from hcp Y": {"HSE06": -2.88, "r²SCAN+rVV10": -2.68, "rev-vdW-DF2": -2.19}, "Pd-rich, with Y from hcp Y": {"HSE06": -1.57, "r²SCAN+rVV10": -2.17, "rev-vdW-DF2": -1.81}}, "charge_with_the_Fermi_level_at_mid_gap": {"HSE06": "0", "screened hybrid": "0", "r²SCAN+rVV10": "0", "rev-vdW-DF2": "0"}, "charges_stable_within_the_gap": {"HSE06": [1, 0, -1], "screened hybrid": [1, 0, -1]}, "charge_transition_levels": [{"transition": "(+1/0)", "from_the_vacuum_eV": {"HSE06": -5.03, "screened hybrid": -5.14, "r²SCAN+rVV10": -5.12, "rev-vdW-DF2": -5.18, "r²SCAN+rVV10 with spin–orbit coupling": -5.12}, "above_the_valence_band_eV": {"HSE06": 0.95, "screened hybrid": 1.16, "r²SCAN+rVV10": 0.49, "rev-vdW-DF2": 0.42, "r²SCAN+rVV10 with spin–orbit coupling": 0.48}, "below_the_conduction_band_eV": {"HSE06": 1.26, "screened hybrid": 1.64, "r²SCAN+rVV10": 1.12, "rev-vdW-DF2": 0.97, "r²SCAN+rVV10 with spin–orbit coupling": 1.12}}, {"transition": "(0/-1)", "from_the_vacuum_eV": {"HSE06": -4.58, "screened hybrid": -4.61, "r²SCAN+rVV10": -4.59, "rev-vdW-DF2": -4.74, "r²SCAN+rVV10 with spin–orbit coupling": -4.59}, "above_the_valence_band_eV": {"HSE06": 1.39, "screened hybrid": 1.69, "r²SCAN+rVV10": 1.02, "rev-vdW-DF2": 0.86, "r²SCAN+rVV10 with spin–orbit coupling": 1.02}, "below_the_conduction_band_eV": {"HSE06": 0.82, "screened hybrid": 1.11, "r²SCAN+rVV10": 0.59, "rev-vdW-DF2": 0.54, "r²SCAN+rVV10 with spin–orbit coupling": 0.59}}], "agreement_of_the_methods": "HSE06, r²SCAN+rVV10 and rev-vdW-DF2 agree on the sign of the formation energy from the elements, and span 0.60 eV, or 28% of the largest. HSE06, screened hybrid, r²SCAN+rVV10 and rev-vdW-DF2 agree on its charge at mid-gap. From the vacuum, the 4 functionals' (+1/0) levels span 0.15 eV, or 7% of HSE06's gap. From the vacuum, the 4 functionals' (0/-1) levels span 0.16 eV, or 7% of HSE06's gap.", "states": [{"charge": 1, "method": "HSE06", "net_spin_μB": 0, "structure": "One Y lies 0.49 Å along the normal and 0.61 Å sideways from a site of Pd, with 6 Se at 2.76, 2.81, 2.88 (×2), 2.92 and 3.16 Å and 1 Pd at 3.57 Å. The sheet bends by 0.5 Å across the cell.", "Bader_charges_e": ["Y +1.94"], "one_electron_levels_in_the_gap_eV": {"HSE06": ["1.96 (×2): empty, 57% on Se, 38% on Pd, 6% on Y", "2.06: empty, 55% on Se, 42% on Pd"], "r²SCAN+rVV10 with spin–orbit coupling": ["1.35 (×4): empty", "1.45 (×2): empty"]}, "charge_correction_eV": 0.7, "nearest_atoms": ["Y 0.00 0.00 -0.20", "Se 0.95 -2.68 -0.67", "Se 2.74 0.29 -1.00", "Se -0.13 2.09 1.61", "Se -1.91 -1.29 1.41", "Se -2.90 0.26 -0.12", "Se 0.89 3.03 -0.35", "Se 3.84 -1.12 0.56", "Pd -2.38 2.54 0.62"]}, {"charge": 0, "method": "HSE06", "net_spin_μB": 1, "structure": "One Se lies 1.08 Å outwards and 0.39 Å sideways from a site of Se, with 1 Pd at 2.47 Å and 1 Y at 2.70 Å. From it, that site's other neighbours are 1 Se at 3.11 Å. One Y lies 0.08 Å along the normal and 0.80 Å sideways from a site of Pd, with 6 Se at 2.70, 2.89 (×2), 2.95 and 3.00 (×2) Å and 2 Pd at 3.41 and 3.85 Å. Those two sites are 2.43 Å apart. The sheet bends by 0.4 Å across the cell.", "largest_moments_μB": ["Se 0.52", "Se 0.38"], "Bader_charges_e": ["Se -0.55", "Y +1.94"], "one_electron_levels_in_the_gap_eV": {"HSE06": ["0.27: up, filled, 84% on Se, 15% on Pd", "2.09: up, empty, 54% on Se, 41% on Pd, 5% on Y", "1.85: down, empty, 85% on Se, 13% on Pd", "2.10: down, empty, 54% on Se, 41% on Pd, 5% on Y"], "r²SCAN+rVV10 with spin–orbit coupling": ["0.27: filled", "1.16: empty", "1.48 (×2): empty"]}, "nearest_atoms": ["Se -0.27 0.91 2.08", "Y 0.27 -0.91 0.16", "Se 1.11 1.83 -0.54", "Se 1.13 -3.72 -0.42", "Pd -2.25 1.34 0.66", "Se 2.91 -0.90 -0.99", "Se -1.78 -2.46 1.47", "Se -2.71 -0.93 -0.10", "Se -1.60 3.62 1.09", "Se 4.04 -2.25 0.61", "Pd 3.44 1.28 -0.07", "Pd 0.57 4.17 0.10"], "next_states_found": [{"higher_by_eV": {"HSE06": 0.02}, "net_spin_μB": 1, "structure": "One Y lies 0.27 Å along the normal and 0.74 Å sideways from a site of Pd, with 6 Se at 2.69, 2.76, 2.79, 2.88, 3.02 and 3.72 Å and 2 Pd at 3.62 and 3.75 Å. Of the host's atoms, these have drawn apart: Se–Se from 2.37 to 3.12 Å. The sheet bends by 0.4 Å across the cell."}, {"higher_by_eV": {"HSE06": 0.41}, "net_spin_μB": 1, "structure": "One Y lies 0.38 Å along the normal and 0.62 Å sideways from a site of Pd, with 6 Se at 2.76, 2.78, 2.84, 2.90 (×2) and 3.16 Å and 1 Pd at 3.55 Å. The sheet bends by 0.4 Å across the cell."}]}, {"charge": -1, "method": "HSE06", "net_spin_μB": 0, "structure": "One Se lies 1.36 Å outwards and 0.61 Å sideways from a site of Se, with 1 Pd at 2.47 Å and 1 Y at 2.61 Å. From it, that site's other neighbours are 1 Se at 4.01 Å. One Y lies 0.07 Å along the normal and 1.00 Å sideways from a site of Pd, with 5 Se at 2.61, 2.79, 2.81, 2.92 and 3.19 Å and 2 Pd at 3.44 and 3.64 Å. Those two sites are 2.44 Å apart. The sheet bends by 0.4 Å across the cell.", "Bader_charges_e": ["Se -0.80", "Y +1.89"], "one_electron_levels_in_the_gap_eV": {"HSE06": ["0.08: filled, 69% on Se, 27% on Pd", "0.12: filled, 75% on Se, 24% on Pd", "0.55: filled, 84% on Se, 11% on Pd, 6% on Y"], "r²SCAN+rVV10 with spin–orbit coupling": ["0.09 (×2): filled", "0.13 (×2): filled", "0.48 (×2): filled"]}, "charge_correction_eV": 0.72, "nearest_atoms": ["Se -0.30 -0.59 2.39", "Y 0.76 0.60 0.34", "Se 3.74 1.41 -0.50", "Pd -0.95 -2.35 0.78", "Se -1.65 1.46 -0.78", "Se 2.23 -1.75 -0.60", "Se 0.95 3.20 1.39", "Se -3.04 -1.52 -0.18", "Se 1.32 -3.10 1.12", "Pd -3.81 0.72 0.21", "Se 5.14 -0.04 0.73", "Se 2.25 4.23 -0.31", "Pd -1.13 3.70 0.14"], "next_states_found": [{"higher_by_eV": {"HSE06": 0.16}, "net_spin_μB": 0, "structure": "One Se lies 1.43 Å outwards and 0.63 Å sideways from a site of Se, with 1 Pd at 2.48 Å and 1 Y at 2.66 Å. From it, that site's other neighbours are 1 Se at 3.85 Å. One Y lies 0.18 Å along the normal and 1.05 Å sideways from a site of Pd, with 6 Se at 2.66, 2.92 (×2), 2.98, 3.10 and 3.19 Å and 2 Pd at 3.25 and 3.71 Å. Those two sites are 2.43 Å apart. The sheet bends by 0.5 Å across the cell."}]}], "lowest_neutral_shapes_of_the_search": [{"method": "r²SCAN+rVV10, roughly, in the small cell", "above_the_lowest_eV": 0.0, "net_spin_μB": 1, "structure": "One Se lies 1.10 Å outwards and 0.40 Å sideways from a site of Se, with 1 Pd at 2.49 Å and 1 Y at 2.70 Å. From it, that site's other neighbours are 1 Se at 3.15 Å. One Y lies 0.06 Å along the normal and 0.80 Å sideways from a site of Pd, with 6 Se at 2.70, 2.89, 2.91, 2.95, 2.97 and 3.00 Å and 2 Pd at 3.39 and 3.80 Å. Those two sites are 2.43 Å apart. The sheet bends by 0.4 Å across the cell."}, {"method": "r²SCAN+rVV10, roughly, in the small cell", "above_the_lowest_eV": 0.04, "net_spin_μB": 1, "structure": "One Y lies 0.28 Å along the normal and 0.75 Å sideways from a site of Pd, with 5 Se at 2.70, 2.76, 2.80, 2.88 and 3.03 Å and 2 Pd at 3.60 and 3.71 Å. Of the host's atoms, these have drawn apart: Se–Se from 2.39 to 3.17 Å. The sheet bends by 0.4 Å across the cell."}], "run_times": ["r²SCAN+rVV10 single point in our DFT code (48 atoms): 26 s on 4 vCPUs (AMD EPYC).", "r²SCAN+rVV10 rough relaxations of the search, up to eight in turn, in our DFT code, 20 runs (48 atoms): 117 to 2,082 s each on 4 vCPUs (AMD EPYC, Intel Xeon).", "relaxations with a learned potential, and not DFT (48 atoms): 16 s on one shared H100.", "relaxations with the learned potential PET-MAD, and not DFT (48 atoms): 122 s on 16 vCPUs (AMD EPYC).", "r²SCAN+rVV10 single point in our DFT code, 5 runs (72 atoms): 30 to 58 s each on 16 vCPUs (AMD EPYC).", "r²SCAN+rVV10 relaxation in our DFT code, 12 runs (72 atoms): 44 to 201 s each on 16 vCPUs (AMD EPYC, Intel Xeon).", "HSE06 single point in our DFT code (72 atoms): 16 s on one H200.", "HSE06 relaxation in our DFT code, 8 runs (72 atoms): 12 to 26 s each on one H200.", "HSE06 relaxation in our DFT code (72 atoms): 15 s on one H100.", "HSE06 search for a lower electronic state in our DFT code, 2 runs (72 atoms): 31 to 38 s each on one H200.", "r²SCAN+rVV10 search for a lower electronic state in our DFT code, 4 runs (72 atoms): 114 to 455 s each on 16 vCPUs (AMD EPYC, Intel Xeon).", "screened hybrid single point in our DFT code (72 atoms): 26 s on one H200.", "screened hybrid single point with a search for a lower electronic state in our DFT code, 3 runs (72 atoms): 36 to 61 s each on one H200.", "rev-vdW-DF2 single point in our DFT code (72 atoms): 23 s on 16 vCPUs (AMD EPYC).", "rev-vdW-DF2 relaxation with a search for a lower electronic state in our DFT code, 3 runs (72 atoms): 50 to 86 s each on 16 vCPUs (AMD EPYC).", "r²SCAN+rVV10 spin–orbit single point in our DFT code (72 atoms): 11 s on one H200.", "r²SCAN+rVV10 spin–orbit single point with a search for a lower electronic state in our DFT code, 3 runs (72 atoms): 15 to 22 s each on one H200.", "HSE06 search for a lower electronic state in our DFT code (72 atoms): 29 s on one H100.", "HSE06 search for a lower electronic state in our DFT code (72 atoms): 1,621 s on 16 vCPUs (Intel Xeon)."]}